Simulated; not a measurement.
{"material": "amorphous SiO₂/largely crystalline HfO₂ with an oxide layer of 50% Dy and 50% W", "family": "dipole layers between amorphous silica and largely crystalline hafnia", "design": {"dopant": "Dy", "codopant": "W", "share": 50}, "added_cations_1e14_per_cm2": {"Dy": 3.63, "W": 3.63}, "method": "Learned potentials made this structure. NEP89 quenched the two films, and PET-MAD relaxed them, and then, with every mass set to 25 u, melted the middle of the stack at 5000 K, held it at 3200 K for 4.5 ps, cooled it to 1400 K in 9 ps and then to 100 K, and relaxed it. r²SCAN in our DFT code at 500 eV (PAW, Γ point, dipole correction) then relaxed it for up to 12 steps, towards 0.12 eV/Å. Atoms tagged 0 stayed where the potentials put them, and those tagged 2 moved as one body. The undoped stacks' and crystalline oxides' values were calculated beforehand in our DFT code, with the same PAW files. A threshold shift is the vacuum step of a blank, which is the same stack with a layer of HfO₂, less this stack's. The learned potential is poor for open 4f shells, so it melted Y in place of Dy, and only the DFT relaxation tells the two apart. There Dy is trivalent, with its 4f electrons held in the core, so their levels are left out of the gap.", "check_against_measurements": "This method missed its check: for six elements, differences between mean shifts were 0.32 V off, where 0.25 was allowed and predicting no change gives 0.44. That supports a large change's direction, and not its size. The other quantities are unchecked. Measured with Dy alone, in other stacks: about −0.25 V from a 1 nm cap, of which an unknown share reached the interface (Van Elshocht et al., Journal of Vacuum Science and Technology B 27, 209, 2009). No measured shift was compared for W.", "limits": "There is no silicon channel, gate metal or fixed charge, and the layer was put at the interface by hand. The potentials have no explicit long-range electrostatics. PET-MAD's energies favour large dipoles more than r²SCAN's do, so it probably exaggerates differences between layers. The slab's free faces can set its gap. The melt's height is fixed by an assumed volume for each oxide, which the added thickness mostly repeats.", "note": "This is one small glass. Its step scatters from glass to glass by 0.6 to 1.2 V, depending on the layer, so only the mean of many is a prediction. A state's shares are as our DFT code divides it among the atoms, and another division would give other shares.", "caution": "Some of these results are doubtful; see the notes after them.", "zero_of_the_shifts": "The blank only adds HfO₂ to HfO₂, which should shift nothing, yet its vacuum step lies 0.26 ± 0.05 V from that of the stack with no layer, for an unknown cause. So the zero of these shifts is unsure by about that much, and those from the blank were mostly more negative than the measured ones.", "threshold_shift_of_all_cells_V": {"mean": -0.297, "standard_error": 0.073, "cells": 128, "mean_from_the_stack_with_no_layer": -0.032}, "r2SCAN": {"vacuum_step_hafnia_less_silica_eV": -1.414, "slab_gap_eV": 3.183, "highest_filled_state_shares": {"O": 0.94, "Si": 0.0, "Hf": 0.05, "Dy": 0.01, "W": 0.0}, "lowest_empty_state_shares": {"O": 0.4, "Si": 0.0, "Hf": 0.02, "Dy": 0.02, "W": 0.55}, "threshold_shift_V": 0.124, "largest_force_left_eV_per_angstrom": 0.105, "dopants": {"Dy": {"effective_coordination_number": 6.14, "oxygen_bond_angstrom": 2.308, "share_of_its_oxygens_on_Si": 0.35, "share_of_its_oxygens_on_Hf": 0.35}, "W": {"effective_coordination_number": 4.14, "oxygen_bond_angstrom": 1.805, "share_of_its_oxygens_on_Si": 0.17, "share_of_its_oxygens_on_Hf": 0.39}}, "Si_O_Si_bridges": 44, "oxygens_on_one_Si": 8, "O_O_bonds": 0}, "structure_from_the_learned_potentials": {"cell_angstrom": [10.5, 10.5, 30.0], "elements": "O Si O Si O O O Si Si Si Si O O O O O O O Si O O O O O O O O Si Si O O O Si Si Si Si O O O O O Si O Si Si O O Si O O O Si Si Si O O Si O O O O O O O O O O Si Si O O Si O O O Hf Hf O O O O Hf Hf O O Hf O O O Hf Hf O Hf O O O O O O Hf Hf Hf O Hf Hf O O O O O O O O O Hf Hf Hf O O O O Hf Hf O O O Hf O O Hf O Hf Hf O Hf O O O O Hf O O O O Dy Dy O O O Dy O Dy O O W W W O O O O O O O O O O W O O", "tags": "00011100100010000111001100100010110000110000111000011111110011111011111012211122112222122111112111222211121111111112222122222211112121212212222211111111111111111111111111", "positions_angstrom": [[5.39, 8.342, 5.784], [2.246, 3.444, 5.868], [2.34, 6.485, 7.852], [2.727, 9.291, 11.141], [8.729, 4.882, 10.508], [6.2, 8.085, 12.868], [1.194, 2.421, 5.15], [0.856, 8.887, 6.366], [7.929, 3.63, 9.785], [4.861, 2.137, 6.483], [2.404, 6.354, 6.223], [0.125, 1.775, 7.476], [9.812, 9.117, 10.142], [1.341, 10.381, 5.929], [5.27, 7.155, 8.1], [6.27, 3.005, 6.494], [5.158, 4.375, 8.343], [3.914, 2.822, 10.394], [2.81, 1.655, 10.731], [5.243, 8.206, 10.363], [3.773, 2.955, 5.576], [7.704, 4.504, 8.378], [9.468, 0.15, 12.158], [2.062, 6.954, 12.959], [3.962, 6.274, 5.854], [1.108, 8.76, 7.964], [2.43, 8.056, 10.103], [6.443, 4.4, 7.347], [5.823, 9.786, 6.398], [7.312, 9.922, 5.809], [7.617, 0.037, 10.392], [1.628, 7.661, 5.628], [3.386, 6.114, 13.427], [8.382, 1.111, 11.355], [0.986, 2.712, 8.456], [5.941, 8.342, 8.955], [6.418, 5.698, 6.355], [5.719, 9.681, 8.027], [0.25, 5.587, 14.063], [10.132, 7.813, 12.443], [4.353, 1.982, 8.034], [0.433, 1.247, 5.972], [5.031, 0.62, 5.924], [8.786, 10.09, 6.362], [10.273, 9.29, 11.699], [3.311, 0.118, 10.419], [3.812, 8.829, 12.296], [1.553, 7.498, 8.866], [9.752, 8.802, 6.099], [9.444, 0.815, 5.51], [1.853, 4.984, 5.533], [0.552, 6.469, 12.699], [10.282, 5.198, 10.064], [5.035, 7.734, 11.873], [1.33, 9.672, 11.842], [1.69, 2.726, 15.108], [6.684, 1.976, 13.86], [7.588, 1.873, 12.544], [0.121, 3.906, 9.103], [8.699, 10.322, 7.977], [7.55, 8.224, 9.127], [6.434, 2.931, 9.953], [2.903, 4.62, 13.895], [0.251, 6.578, 9.316], [1.568, 1.885, 9.71], [2.088, 3.343, 7.467], [0.518, 5.367, 11.509], [8.446, 9.552, 9.379], [4.959, 3.006, 9.199], [8.819, 2.321, 10.328], [5.571, 0.831, 13.894], [5.295, 6.881, 6.498], [5.742, 0.646, 21.14], [7.575, 0.645, 24.845], [7.247, 9.395, 23.032], [4.496, 5.924, 20.685], [6.71, 0.77, 19.308], [3.354, 7.658, 20.997], [10.016, 0.65, 24.795], [4.718, 9.402, 22.836], [8.123, 2.327, 19.422], [1.772, 4.363, 19.376], [0.884, 4.145, 23.321], [2.324, 4.144, 24.847], [4.765, 7.65, 24.794], [8.721, 5.895, 24.421], [10.419, 3.658, 18.879], [7.575, 4.145, 24.85], [1.998, 2.395, 23.033], [9.875, 2.488, 20.546], [7.114, 7.503, 19.462], [3.251, 0.518, 20.803], [7.108, 4.116, 19.605], [4.363, 8.454, 16.712], [2.325, 0.644, 24.847], [4.998, 0.646, 17.753], [8.229, 5.776, 19.227], [0.497, 0.681, 21.197], [7.247, 2.397, 23.034], [3.469, 5.895, 24.422], [3.47, 9.394, 24.421], [6.134, 4.147, 23.322], [0.604, 6.118, 19.233], [9.695, 5.841, 20.684], [9.785, 9.378, 20.785], [1.997, 9.395, 23.033], [0.696, 4.15, 21.157], [8.635, 7.668, 20.79], [8.608, 4.107, 21.043], [5.88, 4.367, 21.192], [0.594, 9.188, 19.246], [5.889, 7.57, 21.165], [2.082, 0.388, 17.351], [2.517, 2.444, 19.318], [4.158, 2.375, 20.746], [0.884, 0.645, 23.322], [8.721, 2.396, 24.423], [10.016, 4.151, 24.791], [9.97, 2.402, 22.837], [0.644, 7.612, 21.263], [7.576, 7.645, 24.846], [0.885, 7.646, 23.319], [8.72, 9.395, 24.421], [2.325, 7.644, 24.845], [9.969, 9.404, 22.835], [9.968, 5.904, 22.836], [4.532, 9.368, 20.71], [3.65, 0.137, 15.338], [5.577, 2.564, 19.373], [1.862, 7.648, 19.636], [1.997, 5.894, 23.032], [1.693, 0.506, 19.345], [6.134, 7.645, 23.321], [8.242, 8.193, 17.844], [6.134, 0.645, 23.32], [7.328, 3.688, 17.424], [7.247, 5.894, 23.035], [10.016, 7.65, 24.792], [5.719, 5.989, 18.979], [3.47, 2.394, 24.423], [4.72, 2.401, 22.838], [4.765, 4.149, 24.794], [4.766, 0.647, 24.793], [4.718, 5.904, 22.837], [4.24, 6.154, 16.822], [5.119, 9.074, 14.397], [10.408, 1.25, 18.859], [9.845, 9.782, 15.943], [5.733, 3.362, 14.032], [3.587, 2.285, 14.029], [8.259, 10.422, 20.291], [9.297, 2.403, 17.366], [3.114, 6.039, 18.921], [3.178, 9.255, 18.95], [3.717, 10.151, 17.08], [1.145, 4.418, 15.256], [6.325, 3.9, 15.896], [7.543, 2.38, 15.228], [3.312, 4.272, 20.833], [4.04, 6.88, 14.704], [2.58, 1.806, 12.301], [10.133, 4.018, 16.08], [4.402, 6.243, 12.132], [4.673, 3.762, 16.505], [2.103, 5.199, 16.557], [6.392, 5.643, 15.783], [7.102, 9.181, 15.359], [8.289, 9.51, 16.618], [5.984, 9.27, 19.251], [7.822, 0.563, 17.453]]}, "structure_after_r2SCAN": {"cell_angstrom": [10.5, 10.5, 30.0], "elements": "O Si O Si O O O Si Si Si Si O O O O O O O Si O O O O O O O O Si Si O O O Si Si Si Si O O O O O Si O Si Si O O Si O O O Si Si Si O O Si O O O O O O O O O O Si Si O O Si O O O Hf Hf O O O O Hf Hf O O Hf O O O Hf Hf O Hf O O O O O O Hf Hf Hf O Hf Hf O O O O O O O O O Hf Hf Hf O O O O Hf Hf O O O Hf O O Hf O Hf Hf O Hf O O O O Hf O O O O Dy Dy O O O Dy O Dy O O W W W O O O O O O O O O O W O O", "tags": "00011100100010000111001100100010110000110000111000011111110011111011111012211122112222122111112111222211121111111112222122222211112121212212222211111111111111111111111111", "positions_angstrom": [[5.39, 8.342, 5.784], [2.246, 3.444, 5.868], [2.34, 6.485, 7.852], [2.675, 9.35, 11.109], [8.692, 4.909, 10.495], [6.103, 8.322, 12.973], [1.194, 2.421, 5.15], [0.856, 8.887, 6.366], [7.901, 3.649, 9.791], [4.861, 2.137, 6.483], [2.404, 6.354, 6.223], [0.125, 1.775, 7.476], [9.79, 9.197, 10.126], [1.341, 10.381, 5.929], [5.27, 7.155, 8.1], [6.27, 3.005, 6.494], [5.158, 4.375, 8.343], [3.881, 2.867, 10.376], [2.781, 1.706, 10.736], [5.274, 8.208, 10.388], [3.773, 2.955, 5.576], [7.704, 4.504, 8.378], [9.401, 0.216, 12.168], [1.968, 7.069, 12.744], [3.962, 6.274, 5.854], [1.108, 8.76, 7.964], [2.43, 8.104, 10.079], [6.443, 4.4, 7.347], [5.823, 9.786, 6.398], [7.312, 9.922, 5.809], [7.567, 0.077, 10.384], [1.628, 7.661, 5.628], [3.245, 6.329, 13.432], [8.297, 1.153, 11.377], [0.986, 2.712, 8.456], [5.941, 8.342, 8.955], [6.418, 5.698, 6.355], [5.719, 9.681, 8.027], [0.173, 5.848, 14.085], [10.023, 7.903, 12.4], [4.353, 1.982, 8.034], [0.433, 1.247, 5.972], [5.031, 0.62, 5.924], [8.786, 10.09, 6.362], [10.216, 9.378, 11.682], [3.292, 0.178, 10.42], [3.756, 8.932, 12.27], [1.553, 7.498, 8.866], [9.752, 8.802, 6.099], [9.444, 0.815, 5.51], [1.853, 4.984, 5.533], [0.45, 6.574, 12.645], [10.256, 5.198, 10.064], [5.025, 7.861, 11.929], [1.276, 9.741, 11.802], [1.49, 2.911, 15.024], [6.524, 2.214, 13.826], [7.455, 1.899, 12.554], [0.121, 3.906, 9.103], [8.699, 10.322, 7.977], [7.549, 8.241, 9.132], [6.41, 2.948, 9.961], [2.753, 4.863, 13.981], [0.26, 6.582, 9.341], [1.542, 1.893, 9.714], [2.088, 3.343, 7.467], [0.408, 5.377, 11.548], [8.412, 9.591, 9.381], [4.942, 3.012, 9.195], [8.781, 2.358, 10.368], [5.398, 1.088, 13.994], [5.295, 6.881, 6.498], [5.177, 1.162, 21.021], [6.995, 1.152, 24.722], [6.666, 9.902, 22.908], [3.944, 6.414, 20.563], [6.188, 1.28, 19.221], [2.806, 8.156, 20.913], [9.435, 1.157, 24.671], [4.138, 9.908, 22.712], [7.6, 2.822, 19.293], [1.241, 4.855, 19.156], [0.304, 4.652, 23.197], [1.744, 4.651, 24.724], [4.185, 8.157, 24.67], [8.14, 6.402, 24.297], [9.892, 4.135, 18.728], [6.994, 4.652, 24.726], [1.417, 2.902, 22.909], [9.353, 2.985, 20.414], [6.604, 8.003, 19.396], [2.711, 1.01, 20.668], [6.594, 4.61, 19.483], [3.95, 8.799, 16.715], [1.745, 1.151, 24.723], [4.504, 1.082, 17.635], [7.708, 6.285, 19.123], [-0.03, 1.181, 21.073], [6.667, 2.903, 22.91], [2.889, 6.401, 24.298], [2.89, 9.9, 24.297], [5.554, 4.654, 23.198], [0.086, 6.615, 19.111], [9.174, 6.335, 20.566], [9.25, 9.89, 20.658], [1.417, 9.902, 22.909], [0.144, 4.647, 21.01], [8.086, 8.171, 20.729], [8.068, 4.603, 20.913], [5.33, 4.867, 21.059], [0.098, 9.694, 19.142], [5.336, 8.05, 21.042], [1.658, 0.806, 17.212], [1.996, 2.932, 19.171], [3.612, 2.88, 20.606], [0.303, 1.152, 23.198], [8.14, 2.903, 24.299], [9.435, 4.657, 24.667], [9.389, 2.909, 22.713], [0.088, 8.11, 21.135], [6.995, 8.152, 24.723], [0.304, 8.152, 23.195], [8.14, 9.902, 24.298], [1.744, 8.151, 24.721], [9.388, 9.911, 22.711], [9.388, 6.411, 22.712], [3.991, 9.863, 20.592], [3.287, 0.394, 15.206], [5.046, 3.07, 19.239], [1.336, 8.145, 19.533], [1.417, 6.401, 22.909], [1.187, 1.002, 19.189], [5.554, 8.152, 23.197], [7.96, 8.775, 17.995], [5.554, 1.152, 23.197], [6.93, 4.181, 17.276], [6.667, 6.401, 22.911], [9.436, 8.157, 24.668], [5.206, 6.456, 18.835], [2.89, 2.901, 24.299], [4.139, 2.908, 22.715], [4.184, 4.656, 24.67], [4.185, 1.154, 24.669], [4.138, 6.411, 22.713], [3.844, 6.5, 16.833], [4.844, 9.324, 14.403], [9.894, 1.717, 18.738], [9.43, 10.386, 15.968], [5.564, 3.609, 13.842], [3.434, 2.489, 14.039], [7.738, 10.982, 20.241], [8.788, 2.818, 17.234], [2.615, 6.579, 18.811], [2.695, 9.71, 18.847], [3.275, 10.514, 16.982], [0.969, 4.583, 15.251], [6.011, 4.295, 15.692], [7.345, 2.759, 15.162], [2.757, 4.774, 20.665], [3.692, 7.22, 14.712], [2.514, 1.902, 12.291], [9.89, 4.212, 15.924], [4.402, 6.376, 12.263], [4.372, 4.046, 16.277], [1.799, 5.263, 16.722], [6.001, 6.032, 15.57], [6.758, 9.414, 15.46], [7.906, 9.982, 16.664], [5.501, 9.768, 19.177], [7.268, 1.024, 17.372]]}, "notes_on_the_results": {"known_limit": "Where our DFT code holds a lanthanide's 4f shell in the core, it uses pslibrary's PAW files with an added f projector. That projector was set by agreement with VASP, so a repeat in VASP isn't wholly independent. "}, "run_times": ["melt and quench of 2 cells with the learned potential PET-MAD, 64 runs (170 atoms): 2,054 to 5,430 s each on 4 vCPUs (AMD EPYC, Intel Xeon).", "r²SCAN relaxation in our DFT code, 128 runs (170 atoms): 115 to 960 s each on 16 vCPUs (AMD EPYC, Intel Xeon).", "HSE06 single point in our DFT code, 4 runs (170 atoms): 704 to 1,156 s each on 16 vCPUs (AMD EPYC, Intel Xeon)."]}